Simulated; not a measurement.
{"formula": "HfGeO4", "space_group": "I4_1/a", "property": "the elastic constants, and the bulk, shear and Young's moduli", "method": {"name": "small strains, starting from the crystal as relaxed in MS2", "program": "VASP 6.6.1", "run_in": "MS2", "as_run": ["VASP strained the relaxed crystal, in MS2."], "in_general": "The cell is strained slightly along each independent direction, its atoms are relaxed, and the elastic constants are read from the stresses, in the ground state's own method and magnetic order. The moduli are Hill's means for a dense polycrystal at 0 K. They say how a perfect crystal gives at first, and nothing of when it yields or breaks. Our DFT code, VASP or ABINIT gives the forces and stresses, and our own scripts fit the constants to them. Outside our DFT code they also relax the atoms, and they correct VASP's stress for its cutoff."}, "notes": ["VASP strained the relaxed crystal, in MS2."], "structure": {"origin_choice": 2, "cell": {"a": 4.847, "c": 10.479}, "sites": [["Hf", "4a", 0, 0.25, 0.125], ["Ge", "4b", 0, 0.25, 0.625], ["O", "16f", 0.1739, 0.0186, 0.2924]], "relaxed_in": "MS2", "starting_structure": "a measured one from the Crystallography Open Database"}, "values": {"bulk_modulus_in_GPa": 245, "shear_modulus_in_GPa": 102, "Young's_modulus_in_GPa": 268}, "notes_on_the_results": {"notes": ["Elastic constants in GPa (atoms relaxed under strains of about 1%, x along a and y in the plane of a and b): C₁₁ = 451, C₁₂ = 189, C₁₃ = 151, C₃₃ = 352, C₄₄ = 81.8, C₆₆ = 105, C₁₆ = 25.7.", "A polycrystal, by Hill's mean: bulk modulus 245 GPa, shear modulus 102 GPa, Young's modulus 268 GPa, Poisson's ratio 0.32."]}, "run_times": {"this_calculation": ["The learned potential PET-OMat, finite-difference Hessian to precondition DFT's relaxation, 5 runs (12 atoms): 11 to 14 s each on 4 vCPUs (AMD EPYC), summing to 64 s.", "VASP, MS2 relaxation in a fixed cell for the elastic constants, 5 runs (12 atoms, 144 k-points): from 3.9 min (2 steps) to 9.9 min (4 steps) on 16 vCPUs, summing to 35 min.", "Together these used 9.3 vCPU-hours."]}}